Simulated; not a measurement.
{"material": "amorphous As₁₀Te₉₀", "nominal_atomic_percent": {"As": 10.0, "Te": 90.0}, "how_its_cells_were_made": "A learned potential (a NEP) cooled 6 melts of about 100 atoms (starting temperature 1200 K) at 0.7 to 2.1 K/ps, under 0.3 GPa, and another, PET-MAD, annealed them. VASP, in r²SCAN+rVV10 without spin, then relaxed each glass's atoms and volume at 0 K. The melts were cooled under a load, which was chosen to bring six trial glasses near their measured densities. So fast a quench leaves more disorder than a real glass has, and the composition may really crystallise or unmix.", "remarks": ["Some of these results are doubtful; see the notes after them."], "cell": "Number 1 of 5. One cell's values scatter about the glass's.", "atoms_in_the_cell": {"As": 10, "Te": 90}, "structure": {"method": "A learned potential's quench, last relaxed in r²SCAN+rVV10 by our DFT code.", "cubic_cell_side_angstrom": 15.321, "positions_angstrom": {"As": [[2.33, 0.48, 5.18], [13.91, 4.26, 7.18], [1.24, 7.94, 5.08], [5.77, 0.52, 8.48], [4.54, 4.9, 15.23], [7.19, 1.56, 6.71], [12.25, 12.07, 15.32], [12.67, 3.47, 5.12], [6.37, 11.07, 12.88], [2.95, 7.26, 3.46]], "Te": [[6.34, 2.94, 0.15], [14.54, 14.31, 12.11], [7.3, 5.23, 11.81], [3.71, 10.05, 6.42], [3.66, 2.88, 12.63], [13.22, 0.91, 5.21], [0.08, 8.38, 8.39], [2.16, 15.3, 9.62], [8.97, 9.53, 0.58], [10.07, 5.57, 12.06], [10.11, 9.25, 12.32], [6.16, 3.93, 7.3], [10.71, 11.6, 8.91], [1.73, 6.49, 7.21], [8.24, 14.39, 10.67], [7.92, 0.09, 2.52], [9.72, 15.15, 0.18], [5.81, 0.32, 4.81], [12.81, 6.64, 6.62], [2.02, 14.81, 2.54], [8.12, 12.2, 4.08], [2.15, 11.59, 4.7], [1.93, 10.17, 9.37], [7.24, 14.58, 13.29], [8.15, 10.33, 6.12], [5.42, 13.71, 7.04], [4.1, 1.18, 1.12], [0.25, 0.95, 14.59], [8.84, 7.63, 3.08], [5.05, 7.3, 8.45], [5.87, 6.63, 1.39], [11.5, 7.19, 8.99], [9.13, 5.82, 8.55], [13.94, 4.44, 0.91], [2.62, 3.96, 1.5], [12.2, 10.71, 11.11], [0.04, 1.63, 2.1], [14.03, 6.87, 12.1], [10.94, 5.85, 2.96], [6.94, 10.83, 2.01], [3.79, 4.01, 4.13], [14.17, 10.63, 14.23], [4.99, 8.57, 4.48], [6.53, 4.11, 3.32], [1.05, 4.07, 9.85], [13.92, 10.77, 3.75], [8.93, 1.68, 10.09], [1.62, 6.34, 11.52], [11.5, 14.89, 2.45], [0.75, 14.08, 6.44], [1.12, 3.46, 13.76], [13.18, 8.23, 2.77], [12.21, 3.29, 8.89], [3.84, 0.23, 11.87], [0.7, 2.52, 4.95], [7.56, 8.09, 9.33], [11.49, 10.75, 2.21], [14.9, 6.21, 3.95], [1.09, 11.97, 15.15], [9.8, 3.27, 2.7], [10.53, 0.33, 6.15], [10.11, 3.08, 5.95], [14.5, 12.69, 9.76], [14.01, 7.08, 14.81], [6.13, 8.51, 12.81], [6.78, 11.29, 10.31], [7.58, 5.55, 5.54], [10.55, 9.19, 5.4], [5.88, 14.28, 0.98], [4.17, 12.79, 3.12], [11.07, 1.88, 11.97], [4.64, 8.7, 15.14], [1.63, 7.62, 14.99], [12.7, 2.41, 14.87], [13.75, 13.92, 1.15], [7.11, 2.61, 12.61], [2.4, 12.28, 12.68], [1.85, 9.19, 1.97], [4.25, 5.38, 10.33], [8.95, 11.51, 13.62], [12.44, 14.15, 8.6], [3.44, 1.81, 7.96], [11.88, 14.61, 12.6], [4.44, 12.77, 9.83], [14.12, 3.07, 10.97], [14.55, 0.79, 7.89], [1.84, 9.53, 12.11], [12.28, 11.09, 6.59], [9.93, 3.22, 15.17], [10.24, 6.01, 14.77]]}}, "density": {"method": "The volume that VASP's r²SCAN+rVV10 gave after the learned potential's quench.", "known_error": "It was about 4% under the measured density in 32 chalcogenide glasses and films.", "g_per_cm3": 5.65}, "thermal_conductivity": {"method": "Calculated by the harmonic theory of Allen and Feldman, in r²SCAN+rVV10 without spin, by our plane-wave PAW DFT code. That relaxed the cell's atoms again at its volume, to 0.003 eV/Å, and found its force constants by perturbation theory, at 300 eV and Γ. They were interpolated to 4×4×4 wavevectors, with the long-ranged forces of the Born charges. A mode's diffusivity sums its couplings to the others by the heat flux, and we gave that sum's delta function a Gaussian's standard deviation of 0.25 meV, which is four spacings of the lower half of the modes. The modes have Bose–Einstein statistics, and the structure is frozen at every temperature. Anharmonicity, the long free paths of sound waves, any electrons' heat and a film's interfaces are left out.", "known_error": "It usually reads low, and it failed its check on changes. For about 35 chalcogenide glasses and films at room temperature, it gave a median of about 0.75 of the measured value, and 0.6 to 1.15 for eight in ten. Most bulk selenides read about 0.7, as did Ge₂Sb₂Te₅, the best-measured film, while one laboratory's films and two Te-rich glasses mostly read high. It followed the changes among bulk Ge–Ga–Se glasses, but among like tellurides it did worse than assuming none. Other temperatures are unchecked, and many such glasses soften or crystallise below 600 K.", "at_300_k_w_per_m_k": 0.136, "along_x_y_and_z_at_300_k_w_per_m_k": [0.134, 0.127, 0.147], "by_temperature_w_per_m_k": {"100 K": 0.13, "150 K": 0.133, "200 K": 0.135, "250 K": 0.136, "300 K": 0.136, "400 K": 0.136, "500 K": 0.136, "600 K": 0.137}}, "dielectric_response": {"method": "Perturbation theory in r²SCAN+rVV10 by our DFT code, on one shifted k-point, with the ions' part from the harmonic modes at Γ. One soft mode can dominate that part in a cell.", "known_error": "These weren't checked against measurements, and defect levels in a quenched cell's gap can inflate them. In 99 chalcogenide cells the electronic constant was a median 6% above that of a method in VASP, and the static one 9%. In this cell, the program warned that the k-points may be too few for this response.", "electronic_dielectric_constant": 21.4, "static_dielectric_constant": 46.3, "mean_born_charges_e": {"As": 1.03, "Te": -0.11}}, "notes_on_the_results": {"remarks": ["1 of the 6 melts showed Bragg peaks at first, and ended amorphous only when cooled again, faster.", "1 of the 6 melts ended with crystallites or stacked layers, and is left out."]}, "run_times": ["r²SCAN+rVV10 relaxation, perturbation theory with a field and Allen–Feldman sums in our DFT code (100 atoms): 3,589 s on 16 vCPUs (AMD EPYC)."]}